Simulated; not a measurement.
{"formula": "Gd3O4Br", "space_group": "Cmcm", "property": "band gap", "method": {"name": "HSE06, without phonons or spin–orbit coupling", "program": "dft", "known_error": "In our tests on crystals other than halides to which it gave 4 to 6 eV, HSE06 missed 14 measured band gaps by 0.4 eV on average, nearly always too narrow, and 28 edges of absorption by as much, either way."}, "notes": ["HSE06 with spin–orbit coupling isn't set up here for magnets.", "The remaining notes are on the crystal's structure and ground state.", "r²SCAN can choose the wrong magnetic order, or give one to a crystal that really has none."], "values": {"band_gap_eV": 5.5, "gap_type": "direct", "valence_top_at": "Γ", "conduction_bottom_at": "Γ", "least_direct_gap_eV": 5.5, "band_gap_with_spin_orbit_eV": null}, "structure": {"cell": {"a": 4.108, "b": 11.934, "c": 11.815}, "sites": [["Gd", "4c", 0, 0.3807, 0.25], ["Gd", "8f", 0, 0.3168, 0.6025], ["O", "4c", 0, 0.5652, 0.25], ["O", "4c", 0, 0.8053, 0.25], ["O", "8f", 0, 0.2692, 0.09], ["Br", "4a", 0, 0, 0]], "relaxed_in": "r²SCAN", "starting_structure": "a calculated one, made by putting other elements into a structure from the Materials Project or the Crystallography Open Database and relaxing it with the learned potential PET-OMat"}, "ground_state": {"method": "r²SCAN", "program": "dft", "energy_above_hull_meV_per_atom": 0, "band_gap_eV": 4.52, "magnetic_order": "antiferromagnetic"}, "run_times": {"this_property": ["HSE06 single point with band energies (16 atoms, 24 k-points, bands at 6 k-points, spin-polarised): 1.7 min on 16 vCPUs (Intel Xeon)."]}}